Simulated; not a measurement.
{"formula": "Cd2Re2O7", "space_group": "I-4m2", "property": "relaxed structure and ground state", "method": {"name": "vdW-DF3-opt2", "program": "VASP 6.6.1", "in_general": "The crystal is relaxed with density functional theory in VASP, a plane-wave PAW code, using vdW-DF3-opt2, a nonlocal van der Waals functional, with spin. DFT starts from a learned potential's guess (PET-MAD or PET-OMat) where that lies near the starting structure, and from the starting structure too where the guess goes far. A few collinear magnetic orders are tried wherever a moment survives, and the relaxation keeps the starting symmetry unless such an order lowers it. All this is at 0 K, for perfectly ordered crystals, without zero-point energy, spin–orbit coupling or a Hubbard U. VASP gives the energies, forces and stresses, and our own optimiser moves the atoms and the cell, with the stress corrected for the finite cutoff."}, "values": {"volume_Å3_per_atom": 12.35, "density_g_per_cm3": 8.67, "formation_energy_eV_per_atom": -1.529, "band_gap_eV": 0.0, "magnetic_order": "none"}, "structure": {"cell": {"a": 7.259, "c": 10.314}, "sites": [["Cd", "8i", 0.2389, 0, 0.8632], ["Re", "8i", 0.2503, 0, 0.3755], ["O", "2a", 0, 0, 0], ["O", "2c", 0, 0.5, 0.25], ["O", "4e", 0, 0, 0.293], ["O", "4f", 0, 0.5, 0.581], ["O", "8g", 0.3202, 0.3202, 0], ["O", "8h", 0.299, 0.799, 0.25]], "relaxed_in": "vdW-DF3-opt2", "starting_structure": "a measured one from the Crystallography Open Database", "before_relaxation": {"space_group": "Fd-3m", "origin_choice": 2, "cell": {"a": 10.219}, "sites": [["Cd", "16c", 0, 0, 0], ["Re", "16d", 0.5, 0.5, 0.5], ["O", "8a", 0.125, 0.125, 0.125], ["O", "48f", 0.4411, 0.125, 0.125]]}}, "measured": ["Measured at an unlisted temperature, in space group Fd-3m: a = 10.219 Å (Donohue et al., Inorganic Chemistry 4, 1152, 1965; COD 4344503). The relaxed volume is 1.9% larger. The relaxed crystal is less symmetric than the measured one: its cell's shape differs by strains of up to 0.3%, and its atoms are displaced by up to 0.24 Å."], "notes_on_the_results": {"notes": ["Relaxed Cd₂Re₂O₇: space group I-4m2, 22 atoms in the primitive cell, 12.35 Å³ per atom, 8.67 g/cm³", "The crystal began in space group Fd-3m with 22 atoms in the primitive cell, and lost some of that symmetry.", "Neighbours: Cd has 8 O (5 at 2.23 to 2.48 and 3 at 2.78 to 2.94 Å). Re has 6 O at 1.87 to 2.01 Å [ReO₆ octahedron, angles 83 to 96°]. O1 and O2 have 4 Cd at 2.23 to 2.24 Å. O3 and O6 have 2 Re at 1.98 to 2.01 Å (130 to 134° apart) and 2 Cd at 2.37 to 2.48 Å. O4 and O5 have 2 Re at 1.87 to 1.90 Å (146 to 152° apart) and 2 Cd at 2.78 to 2.94 Å. The shortest Cd–Cd distance is 3.47 Å, Cd–Re 3.52 Å and Re–Re 3.62 Å.", "Formation energy: −1.529 eV per atom, from hcp Cd (space group P6_3/mmc), hcp Re (space group P6_3/mmc) and O₂ molecules.", "Magnetism: no moments. This structure was reached by a start whose moments died as it relaxed, and no other start with spin was tried on it.", "This is the lowest state found from 14 collinear starts. On the structure relaxed from parallel spins, rougher runs with fewer k-points give the states these energies in meV per Re, by the share of Re–Re pairs that are opposed: 1/3 at 3.63 Å and 2/3 at 6.29 Å (0.4 μB on Re), −0.4; parallel (0.3 μB on Re), 0; half at 3.63 Å and half at 6.29 Å (0.3 μB on Re), +4.4; 2/3 at 3.63 Å and 2/3 at 6.29 Å (0.4 μB on Re), +6.0. With each relaxed and with the full k-points, this state lies 122 meV per Re below parallel spins. Parallel spins relaxed to another structure, so that difference includes the change of structure. The list leaves out further states, from +13.7 up.", "Band gap (vdW-DF3-opt2): none, as the valence and conduction bands overlap, by at least 0.29 eV. The density of states at the Fermi level, averaged over about 0.1 eV, is 0.22 per eV per atom."]}, "run_times": {"this_calculation": ["VASP, vdW-DF3-opt2 single point, 22 runs: from 48 s (22 atoms, 4×4×4 k-mesh, light settings) to 16 min (44 atoms, 96 k-points, spin-polarised) on 32 vCPUs (AMD EPYC), summing to 75 min.", "The learned potential PET-OMat, finite-difference Hessian to precondition DFT's relaxation, 4 runs: from 10 s to 11 s (both of those: 22 atoms) on 4 vCPUs (AMD EPYC), summing to 43 s.", "VASP, vdW-DF3-opt2 relaxation, 7 runs: from 4.1 min (22 atoms, 4×4×4 k-mesh, 3 steps) to 87 min (44 atoms, 36 k-points, spin-polarised, 10 steps) on 32 vCPUs (AMD EPYC), summing to 5.5 h.", "VASP, vdW-DF3-opt2 single point with band energies (22 atoms, 200 k-points, bands at 234 k-points): 16 min on 32 vCPUs (Intel Xeon).", "Together these used 224 vCPU-hours."]}}